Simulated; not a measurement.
{"formula": "CaZnZr2N4", "space_group": "Cmcm", "property": "orbital make-up of the electronic states", "method": {"name": "r²SCAN, with Löwdin's projections of the states", "program": "our DFT code", "known_error": "In our tests on 61 crystals, our DFT code and VASP agreed within 0.05 eV on a centre and 1 point on a share nine times in ten, but another choice of orbitals often changes a share by 10 to 60% of itself, and typically moves a centre by 0.1 eV, or by 0.3 for an early metal's d and 0.7 for a metal's p."}, "notes": ["Our DFT code projects the states on free atoms' orbitals, made orthogonal by Löwdin's method, and our own script averages over energy, so counts and shares are approximate.", "A shell's centre is the mean energy of the middle 80% of its filled states, over all its element's atoms, and its marks are the means around their 10% and 90% points. Its count includes its share of the bonds, so a formally empty shell has one too.", "What a shell has below the lowest energy that is counted, as in the 2s bands of N, O and F, is left out, so its count can be short.", "In our tests against measurement (in arXiv:1505.05245 and arXiv:2007.11150), r²SCAN put the d states of Zn and Cd 1.6 to 3.2 eV too high.", "Energies are from the valence-band top, and states are counted down to −12 eV, or −17 for Zn 3d. A shell may have gaps between its marks, so its centre is a mean and needn't be a level. Weight in a distant band can pull a mark far out, and the centre too.", "The shares of the highest filled and the lowest empty state are means over any states that are degenerate with them. Those within 0.3 eV can differ, since a flatter band nearby can outweigh that state.", "The rest of the states lies in shells that aren't named, such as most elements' outer s, or in no orbital, as between the atoms. Most metals' empty p shells aren't projected on, so their neighbours' counts and shares take in part of that weight.", "The empty d shell of Ca is projected on for the shares, and not for the counts.", "The d shell of Ca is wide enough to take in part of the neighbours' states, so its weight in the filled states can be too high."], "values": {"filled_shells": {"Zn 3d": {"electrons_per_atom": 9.9, "centre_eV": -6.58, "lower_mark_eV": -6.9, "upper_mark_eV": -4.6}, "Zr 4d": {"electrons_per_atom": 2.1, "centre_eV": -3.18, "lower_mark_eV": -5.1, "upper_mark_eV": -1.5}, "N 2p": {"electrons_per_atom": 4.4, "centre_eV": -2.51, "lower_mark_eV": -5.0, "upper_mark_eV": -0.8}}, "shares_within_0.3_eV_of_the_valence_band_top_percent": {"N 2p": 86, "Zn 3d": 6, "Ca 3d": 3, "Zr 4d": 2, "the rest": 3}, "shares_within_0.3_eV_of_the_conduction_band_bottom_percent": {"Zr 4d": 67, "N 2p": 21, "Ca 3d": 5, "Zn 3d": 1, "the rest": 6}, "shares_of_the_highest_filled_state_percent": {"N 2p": 89, "Zn 3d": 6, "Ca 3d": 2, "the rest": 3}, "shares_of_the_lowest_empty_state_percent": {"Zr 4d": 67, "N 2p": 20, "Ca 3d": 6, "Zn 3d": 2, "the rest": 5}}, "structure": {"cell": {"a": 3.292, "b": 10.957, "c": 11.327}, "sites": [["Ca", "4c", 0, 0.101, 0.25], ["Zn", "4c", 0, 0.8385, 0.25], ["Zr", "8f", 0, 0.3667, 0.0506], ["N", "4a", 0, 0, 0], ["N", "4c", 0, 0.4403, 0.25], ["N", "8f", 0, 0.2608, 0.6059]], "relaxed_in": "r²SCAN", "starting_structure": "a calculated one from the Alexandria database"}, "ground_state": {"method": "r²SCAN", "program": "our DFT code", "energy_above_hull_meV_per_atom": 47, "magnetic_order": "none"}, "notes_on_the_results": {"notes": ["The remaining notes are on the crystal's structure and ground state.", "At its size, the gap in r²SCAN is typically 20 to 40% too narrow, by our tests, and can be under half the real one."]}, "run_times": {"this_property": ["Our DFT code, r²SCAN single point with density of states, 2 runs (16 atoms, 243 k-points, 1,620-point k-mesh for the density of states): 28 to 34 s each on 16 vCPUs (AMD EPYC).", "Of these, the runs added for the analysis of the shells (methods run: r²SCAN) used 7.5 vCPU-minutes.", "Of these, the runs added for the analysis of the band edges (methods run: r²SCAN) used 9.1 vCPU-minutes.", "A calculation may also rest on runs that weren't added for it."]}}